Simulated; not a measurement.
{"formula": "Y8NiTe4Se3", "space_group": "R-3m", "property": "Bader charges", "method": {"name": "r²SCAN+rVV10, with Bader's analysis of the density", "program": "our DFT code", "known_error": "In our tests on over 100 crystals, our DFT code's and VASP's mean charges of an element differed by 0.01 e in the median, and by about 0.3 e at most, in perchlorates, where our DFT code's match a calculation with all the electrons."}, "notes": ["Sites are numbered by element in the order of the structure's list, and are given only where an element's atoms differ by 0.05 e or more.", "A Bader charge is not an oxidation state: in a salt it's usually smaller, and in an alloy it also counts how the atoms share the space.", "Our own script averages the atoms' charges, and gives any maximum of the density on a bond between two like atoms of a non-metal or metalloid to those atoms.", "Electrons between the atoms, as in an electride, count as an atom's unless the density has a maximum there.", "The values leave out spin–orbit coupling."], "structure": {"cell": {"a": 8.35, "c": 20.987}, "sites": [["Y", "6c", 0, 0, 0.2583], ["Y", "18h", 0.1542, 0.8458, 0.071], ["Ni", "3a", 0, 0, 0], ["Te", "3b", 0, 0, 0.5], ["Te", "9d", 0.5, 0, 0.5], ["Se", "9e", 0.5, 0, 0]], "relaxed_in": "r²SCAN+rVV10", "starting_structure": "a calculated one from the Alexandria database"}, "values": {"mean_charges_e": {"Y": 1.66, "Ni": -2.6, "Te": -1.45, "Se": -1.62}, "charges_of_unlike_sites_e": {"Y1": 1.71, "Y2": 1.64, "Te1": -1.36, "Te2": -1.48}, "mean_basin_volumes_Å3": {"Y": 16.7, "Ni": 31.4, "Te": 40.0, "Se": 32.4}}, "ground_state": {"method": "r²SCAN+rVV10", "program": "our DFT code", "energy_above_hull_meV_per_atom": 15, "magnetic_order": "none"}, "run_times": {"this_property": ["Our DFT code, r²SCAN+rVV10 single point with Bader charges (16 atoms, 8×8×8 k-mesh): 42 s on 16 vCPUs (Intel Xeon)."]}}